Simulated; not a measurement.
{"formula": "Nb3S4", "space_group": "P6_3/m", "property": "surface energy and work function", "of": {"face": "(1 0 -1 0)", "terminations": ["Nb, with S at 0.45 Å beneath it as cut", "S, with S at 0.38 Å and S at 0.48 Å beneath it as cut"]}, "method": {"name": "r²SCAN on a slab", "program": "dft", "known_error": "In our r²SCAN tests, work functions were 0.2 eV too low on average and up to 0.7 (37 faces of 16 crystals), and five elements' mean surface energies within 21% of measurement; compounds' are untested."}, "notes": ["The surface stress is rough: in our test on one face of a metal, it went from 0.8 to 1.9 N/m with the mesh and the thickness.", "The cut breaks 12.2 Nb–S (2.60 to 2.64 Å) bonds per nm², for the two new faces together.", "The slab's two sides differ, so its energy and stress are their means, and any pair of numbers is in the order of the terminations.", "The slab is bare and stoichiometric. A learned potential (PET-OMat) chose its cut and starting positions, from which r²SCAN relaxed it, with its middle held. A reconstruction may have been missed, and no other thickness was tried."], "structure": {"cell": {"a": 9.648, "c": 3.385}, "sites": [["Nb", "6h", 0.4852, 0.1117, 0.25], ["S", "2c", "1/3", "2/3", 0.25], ["S", "6h", 0.3461, 0.2882, 0.25]], "relaxed_in": "r²SCAN", "starting_structure": "a calculated one from the Materials Project", "slab": {"atoms": 28, "thickness_A": 16.7, "surface_cell": {"a": 3.39, "b": 9.65, "gamma": 90.0}}}, "values": {"mean_surface_energy_J_per_m2": 0.8, "work_function_eV": [3.59, 5.03], "mean_tensile_surface_stress_averaged_over_directions_N_per_m": 0.7, "outer_atoms_move_out_from_slab_middle_A": [{"Nb": -0.1}, {"S": -0.03}]}, "ground_state": {"method": "r²SCAN", "program": "dft", "energy_above_hull_meV_per_atom": 0, "magnetic_order": "none"}, "run_times": {"this_property": ["The learned potential PET-OMat, first guess at the structure, which DFT may not use (14 atoms): 8 s on 4 vCPUs (AMD EPYC).", "The learned potential PET-OMat, screening and relaxations of candidate slabs, 3 runs (at most 112 atoms): from 2.5 min (1 face) to 7.2 min (11 faces) on 16 vCPUs (AMD EPYC), summing to 14 min.", "r²SCAN relaxation in a fixed cell (28 atoms, 44 k-points, cell with vacuum, 7 steps): 19 s on one H100 GPU.", "r²SCAN relaxation in a fixed cell, 3 runs (cell with vacuum): from 3.9 min (42 atoms, 33 k-points, 6 steps) to 12 min (56 atoms, 22 k-points, 6 steps) on 16 vCPUs (AMD EPYC), summing to 20 min.", "r²SCAN single point, 2 runs: 57 s (14 atoms, 768 k-points) and 4.5 min (28 atoms, 96 k-points, cell with vacuum) on 4 vCPUs (Intel Xeon 6975P-C).", "r²SCAN single point, 5 runs: from 8 s (14 atoms, 1,008 k-points) to 5.4 min (56 atoms, 48 k-points, cell with vacuum) on 16 vCPUs, summing to 12 min.", "Together these used 13 vCPU-hours and 19 s of an H100.", "These runs were for 4 cuts of its faces together."]}}